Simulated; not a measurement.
{"formula": "PbBr2", "space_group": "Cmce", "property": "relaxed structure and ground state", "method": {"name": "BEEF-vdW", "program": "VASP 6.6.1", "in_general": "The crystal is relaxed with density functional theory in VASP, a plane-wave PAW code, using BEEF-vdW, a nonlocal van der Waals functional that was trained on molecules, solids and surfaces, with spin. DFT starts from a learned potential's guess (PET-MAD or PET-OMat) where that lies near the starting structure, and from the starting structure too where the guess goes far. A few collinear magnetic orders are tried wherever a moment survives, and the relaxation keeps the starting symmetry unless such an order lowers it. All this is at 0 K, for perfectly ordered crystals, without zero-point energy, spin–orbit coupling or a Hubbard U. VASP gives the energies, forces and stresses, and our own optimiser moves the atoms and the cell, with the stress corrected for the finite cutoff.", "caveats": ["Spin–orbit coupling, which is left out, may narrow this gap. In our tests on 186 insulators with lead, pooled over methods from PBE and r²SCAN to hybrids and G₀W₀, it took 0.3 eV off the gap in the median, and up to 1.4."]}, "values": {"volume_Å3_per_atom": 40.36, "density_g_per_cm3": 5.03, "formation_energy_eV_per_atom": -0.976, "band_gap_eV": 2.67, "least_direct_gap_eV": 2.8, "magnetic_order": "none"}, "structure": {"cell": {"a": 4.566, "b": 7.788, "c": 13.621}, "sites": [["Pb", "4a", 0, 0, 0], ["Br", "8f", 0, 0.1648, 0.3763]], "relaxed_in": "BEEF-vdW", "starting_structure": "a measured one from the Crystallography Open Database", "before_relaxation": {"space_group": "Pnma", "cell": {"a": 8.068, "b": 4.767, "c": 9.466}, "sites": [["Pb", "4c", 0.235, 0.25, 0.087], ["Br", "4c", 0.02, 0.25, 0.83], ["Br", "4c", 0.14, 0.25, 0.43]]}}, "measured": ["The calculation began from the structure of COD 9009196 (Wyckoff, Crystal Structures, volume 1, 1963)."], "notes_on_the_results": {"notes": ["Relaxed PbBr₂: space group Cmce, 6 atoms in the primitive cell, 40.36 Å³ per atom, 5.03 g/cm³", "The crystal began in space group Pnma with 12 atoms in the primitive cell, and ended within 0.03 Å of this higher symmetry.", "Neighbours: Pb has 6 Br at 3.11 Å [PbBr₆ octahedron, angles 86 to 94°]. Br has 3 Pb at 3.11 Å.", "The strongest bonds, judged by their lengths, form layers, and the shortest contact between those is Br–Br at 4.13 Å.", "DFT ends in this structure from a learned potential's guess, which lay near the starting structure.", "Formation energy: −0.976 eV per atom, from fcc Pb (space group Fm-3m) and solid Br₂ (space group Cmce).", "Magnetism: no moments survive from a start with parallel spins.", "Band gap (BEEF-vdW): 2.67 eV, indirect, from a point near k = (0.44, 0, 0) to Γ. The least direct gap is 2.80 eV, at Γ. Spin–orbit coupling, which is left out, may narrow this gap. In our tests on 186 insulators with lead, pooled over methods from PBE and r²SCAN to hybrids and G₀W₀, it took 0.3 eV off the gap in the median, and up to 1.4. Here k is in the reciprocal axes of the conventional cell."]}, "run_times": {"this_calculation": ["VASP, BEEF-vdW single point, 2 runs (spin-polarised, light settings): 62 s (6 atoms, 24 k-points) and 64 s (12 atoms, 16 k-points) on 16 vCPUs (AMD EPYC).", "The learned potential PET-OMat, finite-difference Hessian to precondition DFT's relaxation, 5 runs: from 9 s to 11 s (both of those: 12 atoms) on 4 vCPUs (AMD EPYC), summing to 49 s.", "VASP, BEEF-vdW relaxation, 5 runs: from 1.8 min (6 atoms, 24 k-points, 3 steps) to 20 min (12 atoms, 16 k-points, 26 steps) on 16 vCPUs (AMD EPYC), summing to 37 min.", "VASP, BEEF-vdW single point with band energies (6 atoms, 42 k-points, bands at 98 k-points): 91 s on 16 vCPUs (Intel Xeon).", "Together these used 11 vCPU-hours."]}}